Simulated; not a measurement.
{"formula": "Mg2CuZn3", "space_group": "R-3m", "property": "Bader charges", "method": {"name": "r²SCAN, with Bader's analysis of the density", "program": "our DFT code", "known_error": "In our tests on over 100 crystals, our DFT code's and VASP's mean charges of an element differed by 0.01 e in the median, and by about 0.3 e at most, in perchlorates, where our DFT code's match a calculation with all the electrons."}, "notes": ["A Bader charge is not an oxidation state: in a salt it's usually smaller, and in an alloy it also counts how the atoms share the space.", "Our own script averages the atoms' charges, and gives any maximum of the density on a bond between two like atoms of a non-metal or metalloid to those atoms.", "Electrons between the atoms, as in an electride, count as an atom's unless the density has a maximum there."], "structure": {"cell": {"a": 5.074, "c": 12.408}, "sites": [["Mg", "6c", 0, 0, 0.3735], ["Cu", "3a", 0, 0, 0], ["Zn", "9d", 0.5, 0, 0.5]], "relaxed_in": "r²SCAN", "starting_structure": "a calculated one from the Alexandria database"}, "values": {"mean_charges_e": {"Mg": 1.56, "Cu": -0.92, "Zn": -0.73}, "mean_basin_volumes_Å3": {"Mg": 6.4, "Cu": 19.7, "Zn": 19.9}}, "ground_state": {"method": "r²SCAN", "program": "our DFT code", "energy_above_hull_meV_per_atom": 0, "magnetic_order": "none"}, "run_times": {"this_property": ["Our DFT code, r²SCAN single point with Bader charges (6 atoms, 1,024 k-points): 14 s on 4 vCPUs (AMD EPYC)."]}}